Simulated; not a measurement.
{"formula": "Ba6Hf5S16", "space_group": "I4/mmm", "property": "Seebeck coefficient against doping and temperature", "of": {"carriers": "holes"}, "method": {"name": "Boltzmann equation at a constant relaxation time, on r²SCAN's bands with spin–orbit coupling and without rVV10", "program": "The DFT code and BoltzTraP2 26.3.1", "known_error": "In our tests on 18 doped crystals with gaps under 1 eV in r²SCAN, it missed 76 measured coefficients by 24 μV/K in the median, and nine in ten by under 100. Our checks add no k-points between the lines that a note describes, so a value can occasionally be off by several times what they show, above all where many bands cross near an edge, as in a supercell."}, "notes": ["Each mass is that of one parabolic band with as many holes and the same conductivity or Seebeck coefficient. Those are of the holes alone, and count the undoped crystal's own among them.", "While one sign of carrier conducts, the coefficient depends on how the relaxation time changes with energy, and not on its length. The second set of values has scattering in proportion to the density of states, which in doped crystals missed measurements by more, nearly always falling short, and sometimes had the wrong sign.", "The highest power factor is sought among the dopings of 10¹⁷ to 10²¹ per cm³ that give the coefficient the carriers' own sign, and leave the Fermi level within 0.5 eV of the gap.", "Doping only moves the Fermi level in the static crystal's bands, which is crude at 10²¹ per cm³. Phonon drag and polarons are left out, and whether the crystal can be so doped or so heated isn't calculated."], "caution": "Some of these results are doubtful; see the notes after them.", "values": {"net_doping_per_cm3": [1e+18, 1e+19, 1e+20, 1e+21], "seebeck_coefficient_microvolt_per_K": {"300 K": [626, 429, 247, 73], "600 K": [704, 511, 314, 119], "900 K": [-25, 520, 351, 156]}, "seebeck_coefficient_with_scattering_by_density_of_states_microvolt_per_K": {"300 K": [507, 313, 159, 91], "600 K": [610, 470, 284, 114], "900 K": [-496, 268, 323, 133]}, "seebeck_coefficient_by_axis_microvolt_per_K": {"a": {"300 K": [626, 430, 248, 74], "600 K": [704, 512, 314, 118], "900 K": [-28, 520, 350, 155]}, "c": {"300 K": [578, 380, 182, 23], "600 K": [684, 486, 294, 195], "900 K": [451, 590, 404, 246]}}, "conductivity_over_relaxation_time_1e18_per_ohm_m_s": {"300 K": [0.017, 0.17, 1.6, 16], "600 K": [0.016, 0.16, 1.6, 16], "900 K": [0.048, 0.17, 1.6, 16]}, "conductivity_over_relaxation_time_by_axis_1e18_per_ohm_m_s": {"a": {"300 K": [0.025, 0.25, 2.4, 24], "600 K": [0.024, 0.24, 2.4, 24], "900 K": [0.072, 0.25, 2.4, 24]}, "c": {"300 K": [0.00076, 0.0075, 0.068, 0.24], "600 K": [0.00048, 0.0048, 0.045, 0.36], "900 K": [0.00081, 0.005, 0.05, 0.56]}}, "undoped_seebeck_coefficient_microvolt_per_K": {"600 K": -514, "900 K": -344}, "undoped_seebeck_coefficient_with_scattering_by_density_of_states_microvolt_per_K": {"600 K": -745, "900 K": -496}, "undoped_seebeck_coefficient_by_axis_microvolt_per_K": {"a": {"600 K": -516, "900 K": -345}, "c": {"600 K": 632, "900 K": null}}, "undoped_conductivity_over_relaxation_time_1e18_per_ohm_m_s": {"600 K": 0.0025, "900 K": 0.065}, "undoped_conductivity_over_relaxation_time_by_axis_1e18_per_ohm_m_s": {"a": {"600 K": 0.0037, "900 K": 0.097}, "c": {"600 K": 1.4e-05, "900 K": 0.00063}}, "undoped_carriers_of_each_sign_per_cm3": {"600 K": 2.3e+16, "900 K": 6.5e+17}, "fermi_level_below_the_valence_band_top_eV": {"300 K": [-0.11, -0.05, 0.01, 0.13], "600 K": [-0.29, -0.17, -0.05, 0.12], "900 K": [-0.46, -0.31, -0.12, 0.1]}, "conductivity_mass_in_electron_masses": {"300 K": [1.6, 1.7, 1.7, 1.7], "600 K": [1.7, 1.7, 1.7, 1.7], "900 K": [1.7, 1.7, 1.7, 1.8]}, "seebeck_mass_in_electron_masses": {"300 K": [2.8, 2.8, 3.1, 2.5], "600 K": [2.7, 2.7, 2.6, 2.2], "900 K": [2.4, 2.4, 2.4, 2.2]}, "highest_power_factor_over_relaxation_time_1e10_W_per_m_K2_s": {"300 K": 14, "600 K": 26, "900 K": 39}, "doping_at_that_power_factor_per_cm3": {"300 K": 4e+20, "600 K": 5e+20, "900 K": 9e+20}, "seebeck_coefficient_at_that_power_factor_microvolt_per_K": {"300 K": 148, "600 K": 171, "900 K": 165}, "gap_of_these_bands_eV": 0.85}, "structure": {"cell": {"a": 4.968, "c": 55.343}, "sites": [["Ba", "4e", 0, 0, 0.2821], ["Ba", "4e", 0, 0, 0.3672], ["Ba", "4e", 0, 0, 0.4555], ["Hf", "2a", 0, 0, 0], ["Hf", "4e", 0, 0, 0.0903], ["Hf", "4e", 0, 0, 0.1813], ["S", "4c", 0, 0.5, 0], ["S", "4e", 0, 0, 0.045], ["S", "4e", 0, 0, 0.135], ["S", "4e", 0, 0, 0.2261], ["S", "8g", 0, 0.5, 0.0897], ["S", "8g", 0, 0.5, 0.1788]], "relaxed_in": "r²SCAN+rVV10", "starting_structure": "a calculated one from the Materials Project"}, "ground_state": {"method": "r²SCAN+rVV10", "program": "dft", "energy_above_hull_meV_per_atom": 17, "magnetic_order": "none"}, "notes_on_the_results": {"notes": ["The undoped crystal's own electrons and holes change the coefficient by 10 μV/K or more up to 10¹⁹ per cm³ at 900 K, and the second set's often at heavier doping and lower temperature too. Those values, of which some even have their sign reversed, hang on the gap, and on giving electrons and holes the same relaxation time. r²SCAN usually makes a gap too narrow. HSE06 gives these bands a gap of 1.32 eV.", "The bands have a gap of 0.85 eV, against a gap of 0.87 eV without spin–orbit coupling.", "The sums count the calculated bands' states within 1.2 eV of the band edges, with BoltzTraP2's limit on the Fermi function's argument (fd._FD_XMAX) set to 60. For the second set, our script finds the mean squared velocity at each energy in bins of 0.005 meV, on up to eight randomly shifted k-meshes.", "BoltzTraP2 interpolated the bands from 496 k-points that symmetry leaves distinct, and misses further points near the edges by about 1 meV. The crystal's lattice planes lie up to 27.7 Å apart, so each k-point near a band edge was put on a line of 16 across the zone, at right angles to those planes. As a check, the sums were repeated with lines of half as many, and with a Fourier series that is smoother from one line to the next, each time with other random shifts. That changes the given tables of Seebeck coefficients and conductivities by 3% or less, with a coefficient's size taken as at least 86 μV/K and at most 500. Any that it changes by over 5%, or doesn't give, is null, as is an axis's coefficient wherever its conductivity is. So is any mass or power factor that rests on one, or itself changes by over 10%, or whose best doping isn't settled.", "The undoped values hang on the gap, and the coefficient above all on the assumption that electrons and holes have the same relaxation time. At 600 K they hold only for a perfect crystal, since a real one's defects can outnumber so few carriers. At 300 K so few carriers cross the gap that they aren't given.", "The values without an axis are for grains of all orientations side by side. It can conduct under 5% as well along c as it does at best, so the coefficient there is of little use, and a few carriers of the other sign can set it.", "The remaining notes are on the crystal's structure and ground state.", "At its size, the gap in r²SCAN+rVV10 is typically 20 to 40% too narrow, by our tests, and can be under half the real one."]}, "run_times": {"this_property": ["r²SCAN single point (27 atoms, 25 k-points): 20 s on 4 vCPUs (AMD EPYC).", "r²SCAN single point (27 atoms, 81 k-points): 13 s on 16 vCPUs (AMD EPYC).", "r²SCAN single point with band energies, 3 runs (27 atoms, 49 k-points): from 10 s (bands at 5 k-points) to 35 s (bands at 21 k-points) on 16 vCPUs, summing to 66 s.", "r²SCAN+SOC single point with band energies, 3 runs (27 atoms, 49 k-points): from 68 s (bands at 15 k-points) to 3.2 min (bands at 87 k-points) on 16 vCPUs (Intel Xeon), summing to 6.0 min.", "r²SCAN+SOC single point with band energies, 3 runs (27 atoms, 49 k-points, bands at 137 k-points): 3.8 to 7.8 min each on 16 vCPUs (Intel Xeon), summing to 18 min.", "BoltzTraP2, band interpolation and Boltzmann transport, 3 runs (27 atoms, 23 bands): from 11 s (278 irreducible k-points) to 62 s (496 irreducible k-points) on 4 vCPUs (AMD EPYC), summing to 1.9 min.", "Together these used 7.0 vCPU-hours."]}}